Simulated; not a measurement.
{"material": "amorphous Ge₂₅Sb₁₈S₅₇", "nominal_atomic_percent": {"Ge": 25.0, "S": 57.0, "Sb": 18.0}, "how_its_cells_were_made": "A learned potential (a NEP) cooled 6 melts of about 100 atoms (starting temperature 1200 K) at 0.7 K/ps, under 0.3 GPa, and another, PET-MAD, annealed them. VASP, in r²SCAN+rVV10 without spin, then relaxed each glass's atoms and volume at 0 K. The melts were cooled under a load, which was chosen to bring six trial glasses near their measured densities. So fast a quench leaves more disorder than a real glass has, and the composition may really crystallise or unmix.", "cell": "Number 1 of 6. One cell's values scatter about the glass's.", "atoms_in_the_cell": {"Ge": 25, "S": 57, "Sb": 18}, "structure": {"method": "A learned potential's quench, last relaxed in r²SCAN+rVV10 by our DFT code.", "cubic_cell_side_angstrom": 13.836, "positions_angstrom": {"Ge": [[11.49, 3.07, 8.18], [1.05, 3.69, 1.45], [1.69, 10.77, 3.73], [9.94, 6.82, 10.29], [3.35, 5.19, 6.4], [13.67, 3.15, 13.25], [10.68, 8.46, 5.85], [9.27, 11.02, 0.27], [4.73, 13.15, 9.24], [10.31, 2.51, 0.33], [5.11, 10.25, 4.04], [0.91, 10.94, 0.28], [6.02, 11.55, 12.18], [13.14, 6.29, 0.37], [8.82, 5.9, 7.24], [12.46, 9.02, 7.53], [4.57, 9.55, 9.61], [2.78, 13.08, 12.12], [8.58, 10.74, 4.01], [0.67, 3.31, 6.72], [7.32, 1.62, 13.57], [3.72, 1.75, 6.41], [11.54, 1.26, 6.49], [3.29, 2.67, 12.87], [12.95, 8.51, 11.25]], "S": [[3.22, 7.37, 5.21], [9.31, 0.64, 1.15], [4.05, 6.9, 11.38], [12.12, 7.57, 9.28], [5.41, 0.85, 7.66], [11.95, 2.16, 10.13], [2.52, 2.81, 7.96], [1.28, 7.09, 13.6], [0.68, 12.8, 12.62], [8.17, 6.3, 0.06], [3.21, 4.0, 0.86], [12.58, 11.24, 1.12], [1.09, 2.1, 2.97], [13.71, 5.39, 2.34], [8.42, 9.42, 2.1], [6.57, 3.17, 1.38], [4.69, 2.95, 4.8], [3.74, 0.6, 13.62], [10.34, 6.22, 5.63], [11.06, 1.76, 4.32], [5.14, 11.3, 8.14], [2.71, 13.68, 9.96], [11.64, 7.96, 0.48], [2.24, 6.21, 8.35], [13.1, 4.57, 7.9], [0.17, 8.11, 6.18], [10.34, 4.02, 1.94], [6.89, 5.17, 6.67], [1.38, 2.72, 11.67], [13.78, 1.27, 6.26], [6.61, 9.56, 11.33], [11.63, 8.94, 3.87], [13.69, 11.49, 4.73], [7.14, 5.77, 10.72], [3.83, 11.12, 12.4], [12.38, 4.86, 12.64], [2.81, 0.18, 5.18], [8.54, 1.6, 6.7], [4.89, 6.97, 2.33], [10.12, 12.34, 3.87], [3.3, 10.86, 5.27], [1.43, 4.68, 5.19], [1.29, 8.95, 10.48], [9.64, 4.32, 8.77], [6.2, 13.43, 10.94], [4.64, 10.67, 1.92], [8.68, 9.54, 5.87], [1.46, 8.83, 2.7], [12.26, 1.48, 13.72], [5.0, 3.21, 11.6], [8.81, 7.73, 8.48], [7.25, 12.11, 0.06], [9.02, 2.86, 12.44], [9.88, 10.73, 10.14], [1.84, 12.42, 2.16], [5.46, 8.06, 8.1], [6.68, 11.85, 4.4]], "Sb": [[5.03, 5.9, 9.23], [8.19, 0.04, 8.69], [3.44, 8.68, 1.19], [8.02, 5.0, 2.08], [1.53, 6.6, 11.12], [8.94, 0.71, 3.69], [5.61, 7.64, 4.56], [3.5, 1.45, 3.17], [13.43, 11.37, 8.41], [5.9, 5.38, 12.79], [7.32, 2.77, 8.47], [2.32, 8.45, 7.35], [10.99, 12.71, 7.61], [10.62, 0.09, 10.24], [12.22, 11.15, 11.01], [13.22, 12.93, 2.72], [10.21, 7.57, 2.45], [9.02, 9.22, 11.88]]}}, "density": {"method": "The volume that VASP's r²SCAN+rVV10 gave after the learned potential's quench.", "known_error": "It was about 4% under the measured density in 32 chalcogenide glasses and films.", "g_per_cm3": 3.66}, "thermal_conductivity": {"method": "Calculated by the harmonic theory of Allen and Feldman, in r²SCAN+rVV10 without spin, by our plane-wave PAW DFT code. That relaxed the cell's atoms again at its volume, to 0.003 eV/Å, and found its force constants by perturbation theory, at 300 eV and Γ. They were interpolated to 4×4×4 wavevectors, with the long-ranged forces of the Born charges. A mode's diffusivity sums its couplings to the others by the heat flux, and we gave that sum's delta function a Gaussian's standard deviation of 0.52 meV, which is four spacings of the lower half of the modes. The modes have Bose–Einstein statistics, and the structure is frozen at every temperature. Anharmonicity, the long free paths of sound waves, any electrons' heat and a film's interfaces are left out.", "known_error": "It usually reads low, and it failed its check on changes. For about 35 chalcogenide glasses and films at room temperature, it gave a median of about 0.75 of the measured value, and 0.6 to 1.15 for eight in ten. Most bulk selenides read about 0.7, as did Ge₂Sb₂Te₅, the best-measured film, while one laboratory's films and two Te-rich glasses mostly read high. It followed the changes among bulk Ge–Ga–Se glasses, but among like tellurides it did worse than assuming none. Other temperatures are unchecked, and many such glasses soften or crystallise below 600 K.", "at_300_k_w_per_m_k": 0.199, "along_x_y_and_z_at_300_k_w_per_m_k": [0.235, 0.193, 0.168], "by_temperature_w_per_m_k": {"100 K": 0.163, "150 K": 0.181, "200 K": 0.19, "250 K": 0.196, "300 K": 0.199, "400 K": 0.202, "500 K": 0.204, "600 K": 0.205}}, "dielectric_response": {"method": "Perturbation theory in r²SCAN+rVV10 by our DFT code, on one shifted k-point, with the ions' part from the harmonic modes at Γ. One soft mode can dominate that part in a cell.", "known_error": "These weren't checked against measurements, and defect levels in a quenched cell's gap can inflate them. In 99 chalcogenide cells the electronic constant was a median 6% above that of a method in VASP, and the static one 9%.", "electronic_dielectric_constant": 7.71, "static_dielectric_constant": 20.3, "mean_born_charges_e": {"Ge": 2.46, "S": -1.82, "Sb": 2.36}}, "run_times": ["r²SCAN+rVV10 relaxation, perturbation theory with a field and Allen–Feldman sums in our DFT code (100 atoms): 620 s on 16 vCPUs (AMD EPYC)."]}